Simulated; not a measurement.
{"formula": "Pd2IrO6", "space_group": "Pnnm", "property": "relaxed structure and formation energy", "method": {"name": "r²SCAN", "program": "our DFT code", "known_error": "On oxides and halides in our tests, it missed measured formation enthalpies by 0.07 eV per atom and volumes by 1% on average. Its competing phases and elements may have used any of our builds. Put on one zero, their energies agreed within 0.13 meV per atom in nine of ten, but about one magnetic run in fifty ended in another state."}, "notes": ["A learned potential took the relaxation's first steps, and DFT finished it. No distortion of lower symmetry was looked for, except any that an order of spins or orbitals brings, so the crystal may be unstable against one.", "The values with spin–orbit coupling rest on a further run, with no atom moved and the spins started along c. All the others leave it out. In our tests on six compounds, our DFT code and VASP differed by 0.01 eV per atom on average in the coupling's effect on the formation energy.", "The hull is built from a list of measured and predicted phases of these elements, in the same method. Most of those were relaxed by a learned potential and then loosely by DFT, which in a few left the potential's cell as it was.", "In our tests the cohesive energies of 22 transition metals missed by 0.4 eV per atom on average, and a compound carries its elements' errors in proportion.", "The states at the Fermi level are averaged over about 0.1 eV.", "A label such as O1 counts that element's sites, in the structure's order.", "The formation energy is relative to fcc Pd (ferromagnetic in r²SCAN, unlike the real metal; the moments lower that metal by about 10 meV per Pd atom), fcc Ir and O₂ molecules.", "Our list of phases has no other structure of this formula, so none was compared.", "Without a U, r²SCAN can turn an insulating oxide or halide with moments into a metal.", "The magnetic orders were compared without spin–orbit coupling, which is strong on Ir, and can change which is lowest.", "r²SCAN can give a metal moments that are too large, or that the real one lacks, and can choose the wrong order."], "caution": "Some of these results are doubtful; see the notes after them.", "structure": {"cell": {"a": 4.442, "b": 4.605, "c": 9.341}, "sites": [["Pd", "4e", 0, 0, 0.3335], ["Ir", "2a", 0, 0, 0], ["O", "4g", 0.2623, 0.3347, 0], ["O", "8h", 0.2307, 0.8483, 0.1649]], "relaxed_in": "r²SCAN", "before_relaxation": {"source": "a calculated one from the Alexandria database", "space_group": "P4_2/mnm", "cell": {"a": 4.607, "c": 9.603}, "sites": [["Pd", "4e", 0, 0, 0.3337], ["Ir", "2a", 0, 0, 0], ["O", "4f", 0.2965, 0.2965, 0], ["O", "8j", 0.3106, 0.3106, 0.3365]]}}, "values": {"formation_energy_eV_per_atom": -0.63, "energy_above_hull_meV_per_atom": 0, "cohesive_energy_eV_per_atom": 4.23, "band_gap_eV": 0.0, "states_at_fermi_level_per_eV_per_atom": 0.2, "unenhanced_sommerfeld_coefficient_mJ_per_K2_per_mol_of_atoms": 0.47, "density_g_per_cm3": 8.71, "volume_Å3_per_atom": 10.61, "magnetic_order": "ferromagnetic", "kind_of_order_is_decided_in_this_method": false, "net_moment_μB_per_formula_unit": 1.0, "formation_energy_with_spin_orbit_eV_per_atom": -0.643, "band_gap_with_spin_orbit_eV": 0.0, "states_at_fermi_level_with_spin_orbit_per_eV_per_atom": 0.21, "dimensions_of_bonding": 3, "is_polar": false, "nearest_neighbours_Å": {"Ir–O": 1.93, "Pd–O": 2.0}, "neighbours": {"Pd": "6 O (4 at 2.00 and 2 at 2.03 Å) [PdO₆ octahedron, angles 76 to 102°]", "Ir": "6 O (2 at 1.93 and 4 at 1.98 Å) [IrO₆ octahedron, angles 78 to 102°]", "O1": "1 Ir at 1.93 Å and 2 Pd at 2.03 Å", "O2": "1 Ir at 1.98 Å and 2 Pd at 2.00 Å"}, "shortest_distances_of_other_pairs_Å": {"Pd–Pd": 3.11, "Pd–Ir": 3.12}, "lowest_mixture_of_other_formulas": [{"formula": "PdIrO4", "space_group": "P2/m", "share_of_atoms": 0.667, "formation_energy_eV_per_atom": -0.719, "structure_is_from": "our own calculations"}, {"formula": "PdO2", "space_group": "Pnnm", "share_of_atoms": 0.333, "formation_energy_eV_per_atom": -0.449, "structure_is_by_analogy": true}], "energy_above_that_mixture_meV_per_atom": -1}, "notes_on_the_results": {"notes": ["Another state ties with parallel spins, which are shown by convention.", "The crystal's relaxation began in space group P4_2/mnm with 18 atoms in the primitive cell, and didn't keep that symmetry.", "Through its 6 O, Pd shares edges with 1 Pd and 1 Ir, and corners with 4 Pd (Pd–O–Pd 125°) and 4 Ir. Through its 6 O, Ir shares edges with 2 Pd, and corners with 8 Pd.", "The magnetic order is undecided, since the lowest states are too close to rank with confidence.", "It has no gap, as the valence and conduction bands overlap, by at least 0.23 eV.", "With spin–orbit coupling it has no gap, as the valence and conduction bands, of both spins together, overlap by at least 0.23 eV. Without it there is none, as they overlap by at least 0.23 eV. The two overlaps come from different k-points, so a change in them needn't all be the coupling's."]}, "run_times": {"relaxation_and_ground_state": ["The learned potential PET-MAD, first guess at the structure, which DFT may not use (18 atoms): 17 s on 4 vCPUs (AMD EPYC).", "Our DFT code, r²SCAN single point, 10 runs (18 atoms): from 9 s (100 k-points, light settings) to 27 s (100 k-points, spin-polarised, light settings) on 4 vCPUs (AMD EPYC), summing to 2.9 min.", "Our DFT code, r²SCAN single point, 17 runs (spin-polarised): from 13 s (36 atoms, 50 k-points, light settings) to 72 s (36 atoms, 256 k-points) on 16 vCPUs (AMD EPYC), summing to 6.4 min.", "Our DFT code, r²SCAN relaxation, 4 runs (spin-polarised): from 18 s (18 atoms, 192 k-points, 6 steps) to 3.1 min (36 atoms, 256 k-points, 5 steps) on 16 vCPUs (AMD EPYC), summing to 8.0 min.", "Our DFT code, r²SCAN single point with band energies, 6 runs (18 atoms, 448 k-points, spin-polarised): from 38 s (bands at 10 k-points) to 65 s (bands at 226 k-points) on 16 vCPUs (AMD EPYC), summing to 5.2 min.", "Our DFT code, r²SCAN single point with density of states (18 atoms, 147 k-points, 1,176-point k-mesh for the density of states, spin-polarised): 31 s on 16 vCPUs (AMD EPYC).", "Our DFT code, r²SCAN+SOC single point with density of states (18 atoms, 147 k-points, 1,176-point k-mesh for the density of states): 2.3 min on 16 vCPUs (AMD EPYC).", "Our DFT code, r²SCAN+SOC single point with band energies (18 atoms, 147 k-points, bands at 24 k-points): 41 s on 16 vCPUs (AMD EPYC).", "Together these used 6.4 vCPU-hours."]}}